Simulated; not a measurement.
{"formula": "Mn4AuGaN2", "space_group": "P-6m2", "property": "magnetic ground state among collinear orders", "method": {"name": "r²SCAN", "program": "dft", "known_error": "On metals of V to Ni other than oxides and halides in our tests, it told rightly whether a magnet has a net moment or is an antiferromagnet in 82 of 96, made strong magnets' net moments 14% too large on average, and gave moments to 13 of 22 that have no magnetic order. Its competing phases and elements may have used any of our builds. Put on one zero, their energies agreed within 0.13 meV per atom in nine of ten, but about one magnetic run in fifty ended in another state."}, "notes": ["The moments are spins alone, and a site's is that within a sphere whose radius is about 0.4 of its atom's shortest bond.", "A label such as Mn1 counts that element's sites, in the structure's order.", "The values with spin–orbit coupling rest on a further run, with no atom moved and the spins started along c. All the others leave it out.", "Plain r²SCAN's moments in the antiferromagnetic metals that we tested were about right where the measured ones are large, but 1 to 2 μB too high where those are about 2 μB or less. Plain r²SCAN also gives moments, small or large, to many metals that have no magnetic order.", "r²SCAN's large moments on Mn made several metals' volumes over 5% too large in our tests."], "caution": "Some of these results are doubtful; see the notes after them.", "values": {"magnetic_order": "antiferromagnetic", "kind_of_order_is_decided_in_this_method": true, "net_moment_μB_per_formula_unit": 0.0, "site_moments_μB": {"Mn1": [3.26, -3.26], "Mn2": [3.38, -3.38], "Ga": [0.07, -0.07]}, "with_spin_orbit": {"sizes_of_spin_moments_μB": {"Mn": {"from": 3.27, "to": 3.38}}}, "without_it_on_the_same_k_points": {"sizes_of_spin_moments_μB": {"Mn": {"from": 3.27, "to": 3.38}}}, "list_of_orders": [{"order": "the ground state's order (spins opposed in 2/3 of the Mn1–Mn2 pairs at 2.87 Å, none at 4.13 Å, none of the Mn1–Mn1 pairs at 4.21 Å and none of the Mn2–Mn2 pairs at 4.41 Å)", "energy_meV_per_magnetic_atom": -235}, {"order": "spins opposed in 1/3 of the Mn1–Mn2 pairs at 2.87 Å, all at 4.13 Å, none of the Mn1–Mn1 pairs at 4.21 Å and none of the Mn2–Mn2 pairs at 4.41 Å", "energy_meV_per_magnetic_atom": -226}, {"order": "spins opposed in 1/3 of the Mn1–Mn2 pairs at 2.87 Å, all at 4.13 Å, all of the Mn1–Mn1 pairs at 4.21 Å and none of the Mn2–Mn2 pairs at 4.41 Å", "energy_meV_per_magnetic_atom": -224}, {"order": "parallel spins", "energy_meV_per_magnetic_atom": 0}]}, "structure": {"cell": {"a": 2.975, "c": 13.221}, "sites": [["Mn", "2g", 0, 0, 0.3406], ["Mn", "2h", "1/3", "2/3", 0.1669], ["Au", "1a", 0, 0, 0], ["Ga", "1d", "1/3", "2/3", 0.5], ["N", "2i", "2/3", "1/3", 0.2532]], "relaxed_in": "r²SCAN", "starting_structure": "a calculated one from the Open Quantum Materials Database"}, "ground_state": {"method": "r²SCAN", "program": "dft", "energy_above_hull_meV_per_atom": 73}, "notes_on_the_results": {"notes": ["By their coarse meshes of k-points, the list's energies can be several meV off.", "Spins are opposed in 2/3 of the Mn1–Mn2 pairs at 2.87 Å and in 2/3 of the Mn1–Mn1 pairs at 2.97 Å. The spins form alternating (110) layers, 1.5 Å apart. The pairs that N bridges at over 140° are Mn–N–Mn at 4.13 Å (180°), all parallel.", "This is the lowest state found from 33 collinear starts. The list's distances and energies, per Mn, are from rougher runs with fewer k-points, on one structure close to the final one. With the two compared states relaxed and with the full k-points, this state lies 235 meV per Mn below parallel spins. The list leaves out further states, from −223 up.", "In its magnetic order, a distortion strains the crystal by up to 1.4% and shifts atoms by up to 0.08 Å, which is averaged out in the structure that is given. Before that averaging, Mn1 has 3 N (1 at 1.98 and 2 at 2.11 Å); Mn2 has 3 N (1 at 1.99 and 2 at 2.10 Å)."]}}